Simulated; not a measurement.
{"formula": "Na3PuSb2Te6", "space_group": "C2/m", "property": "electric field gradients and quadrupole couplings", "method": {"name": "r²SCAN+rVV10", "program": "dft", "known_error": "In our tests on 74 crystals, none a known magnet or with a U, 83 quadrupole couplings lay typically 10% from the measured ones, but small ones can be far off, and in four salts with nearly degenerate d orbitals Fe's Mössbauer splittings were mostly 1.6 to 3 times too large."}, "notes": ["The gradients are for atoms at rest. Vzz is the tensor's principal value of largest size. A coupling is the size of eQVzz/h, for the isotope's tabulated quadrupole moment Q (Stone, IAEA, INDC(NDS)-0833, 2021). A site's number counts its element's sites in the structure's order.", "Spin–orbit coupling is left out, which can move the gradients at and beside Pu, Sb and Te. In our tests it moved some heavy elements' by next to nothing, and Bi's in Bi₂Se₃ by over half.", "The gradients are those of the magnetic state, whose order, uneven filling of the orbitals or slight distortion can give a site a gradient or an asymmetry that the structure's symmetry forbids. Where it makes a site's atoms differ, the largest is given. An NQR line leaves out the hyperfine field of that order, which would split it.", "The remaining notes are on the crystal's structure and ground state.", "A partly filled 5f shell has several states in r²SCAN, and a calculation can end in one that is up to 0.1 eV per atom above the lowest, with another gap and another ranking of the magnetic orders.", "With moments on an open 5f shell, the gap in r²SCAN+rVV10 was typically one to two thirds of HSE06's in our tests, both without spin–orbit coupling, which may narrow them.", "r²SCAN+rVV10 can choose the wrong magnetic order, or give one to a crystal that really has none."], "caution": "Some of these results are doubtful; see the notes after them.", "values": {"sites": {"Na1": {"Vzz_1e21_V_per_m2": -0.46, "asymmetry": 0.09, "isotope": "23Na", "quadrupole_coupling_size_MHz": 1.15, "highest_NQR_line_MHz": 0.573}, "Na2": {"Vzz_1e21_V_per_m2": 0.178, "asymmetry": 0.84, "isotope": "23Na", "quadrupole_coupling_size_MHz": 0.447, "highest_NQR_line_MHz": 0.249}, "Pu": {"Vzz_1e21_V_per_m2": null}, "Sb": {"Vzz_1e21_V_per_m2": -1.4, "asymmetry": 0.32, "Vzz_axis": "at 60° to its shortest bond (to Te)", "isotope": "121Sb", "quadrupole_coupling_size_MHz": 18.4, "highest_NQR_line_MHz": 5.42}, "Te1": {"Vzz_1e21_V_per_m2": -26.4, "asymmetry": 0.01}, "Te2": {"Vzz_1e21_V_per_m2": -24.3, "asymmetry": 0.07}}}, "structure": {"cell": {"a": 7.667, "b": 13.313, "c": 7.867, "beta": 109.03}, "sites": [["Na", "2a", 0, 0, 0], ["Na", "4g", 0, 0.332, 0], ["Pu", "2d", 0, 0.5, 0.5], ["Sb", "4h", 0, 0.1671, 0.5], ["Te", "4i", 0.239, 0, 0.7388], ["Te", "8j", 0.2477, 0.3298, 0.7342]], "relaxed_in": "r²SCAN+rVV10", "starting_structure": "a calculated one from the Alexandria database"}, "ground_state": {"method": "r²SCAN+rVV10", "program": "dft", "energy_above_hull_meV_per_atom": 5, "magnetic_order": "ferromagnetic", "kind_of_order_is_decided_in_this_method": false}, "notes_on_the_results": {"notes": ["In 10²¹ V/m², Vzz comes out as −4.15 (asymmetry 0.72) at Pu. That isn't given as a value, since the f shell may be partly filled, and this calculation can't be relied on for which of its orbitals are filled.", "By Löwdin's projections, Sb's p orbital along the axis of Vzz holds 0.87 electrons, and the two across it 0.85 each on average. These counts move charge from anions to cations, so they compare only between sites with like neighbours, and to about 0.03 electron. In our tests an imbalance of under 0.2 electron followed the gradient poorly.", "Where the asymmetry is near 1, Vzz's sign and axis say little.", "The remaining notes are on the crystal's structure and ground state.", "The ground state's moments on plutonium are the spins alone, without the orbital moments that spin–orbit coupling brings. The real moments on plutonium, and their order, may be quite different, or they may vanish.", "The magnetic order is undecided, since the states that were compared may fill their orbitals differently."]}, "run_times": {"this_property": ["r²SCAN+rVV10 single point with electric field gradients (12 atoms, 108 k-points, spin-polarised): 2.1 min on 16 vCPUs (Intel Xeon).", "r²SCAN+rVV10 single point (12 atoms, 108 k-points, spin-polarised): 51 s on 16 vCPUs (AMD EPYC).", "Together these used 47 vCPU-minutes."]}}